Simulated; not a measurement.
{"formula": "Ce2ThPu3P6", "space_group": "C2/m", "property": "effective masses", "method": {"name": "r²SCAN without spin–orbit coupling or phonons, as the bare bands' conductivity masses, averaged over each edge's carriers at 300 K", "program": "The DFT code and BoltzTraP2 26.3.1", "known_error": "Our tests don't cover masses that fail their checks, or that are from a gap under 0.1 eV."}, "notes": ["Carrier masses, by BoltzTraP2 on the DFT code's bands in r²SCAN without spin–orbit coupling, whose gap is 0.08 eV. They are averaged over the carriers in all of a band edge's valleys at 300 K, with one relaxation time. The figures in these notes are only a guide, and aren't given as values.", "Values are capped at 50 mₑ. A heavier mass is only rough, and the interpolation's noise can make it far too light.", "In reality an actinide's 5f bands are much changed by spin–orbit coupling and by correlation, which are left out, so the figures for any edge that is made of them are only a rough guide.", "The remaining notes are on the crystal's structure and ground state.", "r²SCAN leaves the 4f electron of trivalent Ce at the Fermi level, which can make an insulator a metal. A partly filled 4f shell has several states in r²SCAN, and a calculation can end in one that is up to 0.1 eV per atom above the lowest.", "A partly filled 5f shell has several states in r²SCAN, and a calculation can end in one that is up to 0.1 eV per atom above the lowest, with another gap and another ranking of the magnetic orders. In our tests, r²SCAN's volumes for metals with moments on plutonium ran from 6% too small to 10% too large.", "The ground state's moments on plutonium are the spins alone, without the orbital moments that spin–orbit coupling brings. The real moments on plutonium, and their order, may be quite different, and in many such metals they vanish.", "Spin–orbit coupling, which is left out, splits the 5f bands of plutonium, and may change the band gap markedly.", "In our tests on intermetallic compounds and pnictides of trivalent Ce, HSE06 closed so narrow a gap in about half, and widened it in most others. So the gap in r²SCAN can be too wide as well as too narrow, and the crystal may be a metal.", "r²SCAN can choose the wrong magnetic order, or give one to a crystal that really has none."], "caution": "Some of these results are doubtful; see the notes after them.", "structure": {"cell": {"a": 7.108, "b": 12.312, "c": 7.133, "beta": 109.4}, "sites": [["Ce", "4g", 0, 0.3335, 0], ["Th", "2a", 0, 0, 0], ["Pu", "2d", 0, 0.5, 0.5], ["Pu", "4h", 0, 0.167, 0.5], ["P", "4i", 0.2467, 0, 0.7443], ["P", "8j", 0.2489, 0.334, 0.7447]], "relaxed_in": "r²SCAN", "starting_structure": "a calculated one from the Alexandria database"}, "values": {"electron_mass_mₑ": null, "hole_mass_mₑ": null}, "ground_state": {"method": "r²SCAN", "program": "dft", "energy_above_hull_meV_per_atom": 0, "magnetic_order": "antiferromagnetic"}, "notes_on_the_results": {"notes": ["Electrons: 17.9 mₑ along b, 20.9 at 3° from a and 44.0 at 3° from the normal to the ab plane, with a harmonic mean of 23.7. Their density-of-states mass, with all bands and valleys, is 17.1 mₑ. At the edge's own wavevector, the next band of its spin lies 0.15 eV higher. Among the states within 0.1 eV of the edge, that vertical distance falls to zero.", "Holes: 40.2 mₑ at 5° from a, 40.4 along b and 64 at 5° from the normal to the ab plane, with a harmonic mean of 46.0. Their density-of-states mass, with all bands and valleys, is 19.8 mₑ. At the edge's own wavevector, the next band of its spin lies 0.01 eV lower. Among the states within 0.1 eV of the edge, that vertical distance falls to zero.", "The magnetic cell is twice as large as the crystal's primitive cell. That folds the bands, so the next band can be the same one, brought from another wavevector.", "With a gap under 0.1 eV the masses are unsure, since a slight error in the levels could close it, or change a light mass greatly."]}, "run_times": {"this_property": ["r²SCAN single point with band energies, 6 runs (24 atoms, 144 k-points, spin-polarised): from 9.3 min (bands at 32 k-points) to 3.7 h (bands at 320 k-points) on 16 vCPUs (Intel Xeon), summing to 5.6 h.", "r²SCAN single point with band energies (24 atoms, 144 k-points, bands at 320 k-points, spin-polarised): 6.5 min on 32 vCPUs (AMD EPYC).", "r²SCAN single point with band energies, with its SCF unconverged, 6 runs (24 atoms, 144 k-points, spin-polarised): from 20 min (bands at 32 k-points) to 40 min (bands at 320 k-points) on 16 vCPUs (Intel Xeon), summing to 2.7 h.", "BoltzTraP2, band interpolation and Boltzmann transport (24 atoms, 32 bands, 425 irreducible k-points): 8 s on 4 vCPUs (AMD EPYC).", "Together these used 136 vCPU-hours."]}}